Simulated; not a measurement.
{"formula": "Y3ThRu4", "space_group": "R-3m", "property": "orbital make-up of the electronic states", "method": {"name": "r²SCAN, with Löwdin's projections of the states", "program": "our DFT code", "known_error": "In our tests on 61 crystals, our DFT code and VASP agreed within 0.05 eV on a centre and 1 point on a share nine times in ten, but another choice of orbitals often changes a share by 10 to 60% of itself, and typically moves a centre by 0.1 eV, or by 0.3 for an early metal's d and 0.7 for a metal's p."}, "notes": ["Our DFT code projects the states on free atoms' orbitals, made orthogonal by Löwdin's method, and our own script averages over energy, so counts and shares are approximate.", "A shell's centre is the mean energy of the middle 80% of its filled states, over all its element's atoms, and its marks are the means around their 10% and 90% points. Its count includes its share of the bonds, so a formally empty shell has one too.", "Energies are from the Fermi level, and states are counted down to −12 eV, or −17 for Y 4d and Th 6d. A shell may have gaps between its marks, so its centre is a mean and needn't be a level. Weight in a distant band can pull a mark far out, and the centre too.", "Densities of states are of both spins, and are converged to about 5%, except beside narrow peaks and in dips. Those at the Fermi level are averaged over about 0.1 eV, so beside a steep edge they take in its tail.", "The rest of the states lies in shells that aren't named, such as most elements' outer s, or in no orbital, as between the atoms. Most metals' empty p shells aren't projected on, so their neighbours' counts and shares take in part of that weight.", "The d shells of Y and Th are wide enough to take in part of the neighbours' states, so their weight in the filled states and at the Fermi level can be too high.", "The f shell of Th is empty in the free atom, so its count is mixed in from other states, and its weight in the filled states and at the Fermi level depends much on the projection.", "These states are calculated without spin–orbit coupling, which would split Th 5f and Th 6d."], "structure": {"cell": {"a": 4.863, "c": 23.539}, "sites": [["Y", "3a", 0, 0, 0], ["Y", "6c", 0, 0, 0.2537], ["Th", "3b", 0, 0, 0.5], ["Ru", "6c", 0, 0, 0.1271], ["Ru", "6c", 0, 0, 0.3786]], "relaxed_in": "r²SCAN", "starting_structure": "a calculated one from the Alexandria database"}, "values": {"filled_shells": {"Y 4d": {"electrons_per_atom": 2.0, "centre_eV": -2.01, "lower_mark_eV": -3.3, "upper_mark_eV": -0.7}, "Th 6d": {"electrons_per_atom": 2.8, "centre_eV": -2.49, "lower_mark_eV": -3.5, "upper_mark_eV": -0.9}, "Th 5f": {"electrons_per_atom": 0.7, "centre_eV": -1.55, "lower_mark_eV": -2.8, "upper_mark_eV": -0.6}, "Ru 4d": {"electrons_per_atom": 7.4, "centre_eV": -1.76, "lower_mark_eV": -3.0, "upper_mark_eV": -0.7}}, "states_at_the_fermi_level_per_eV_per_atom": 0.46, "mean_states_per_eV_per_atom_in_ranges_from_the_fermi_level": {"−1.5 to 0 eV": 1.37, "−0.3 to 0 eV": 0.48, "0 to 0.3 eV": 0.42, "0 to 1.5 eV": 0.5}, "shares_at_the_fermi_level_percent": {"Ru 4d": 54, "Y 4d": 19, "Th 6d": 7, "Th 5f": 2, "the rest": 19}, "states_at_the_fermi_level_per_eV_per_atom_of_its_element": {"Y 4d": 0.23, "Th 6d": 0.24, "Th 5f": 0.074, "Ru 4d": 0.5}}, "ground_state": {"method": "r²SCAN", "program": "our DFT code", "energy_above_hull_meV_per_atom": 0, "magnetic_order": "none"}, "notes_on_the_results": {"notes": ["Within 1.5 eV of the Fermi level the density of states, per eV and atom and averaged over about 0.1 eV, is highest (2.18) at −1.00 eV. Within 1.5 eV of the Fermi level it is lowest (0.31) at +0.55 eV."]}, "run_times": {"this_property": ["Our DFT code, r²SCAN single point with density of states (8 atoms, 9×9×9 k-mesh, 16×16×16 k-mesh for the density of states): 14 s on 16 vCPUs (AMD EPYC)."]}}